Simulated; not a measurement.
{"title": "HBr splitting its H–Br bond, from starts over HfBr₃ and O, on bare amorphous HfO₂ (after 3 HBr)", "sort": "a cation's further halogenation", "process": "chemical etching, by neutral molecules or atoms in a vacuum, with no ions, light or solvent", "equation": "*HfBr₃ + HBr(g) → *HfBr₃–Br + H (on 1 O), where Br100 is shared with Hf48 and Hf64", "notation": "A star marks an atom that is bound to the rest of the solid, a dot a dangling bond, and (g) one molecule or atom in the gas. A cation is written with every halogen that touches it, shared ones included, and without its other anions, so that isn't its valence.", "surface": "bare amorphous HfO₂. The surface had already been through *Hf + *O + HBr(g) → *Hf–Br + *O–H. Then came *HfBr + *O + HBr(g) → *HfBr–Br + *O–H. Then came *HfBr₂ + *O + HBr(g) → *HfBr₂–Br + *O–H. Each earlier step gave the lowest such product that a search found, whatever its barrier. A freer search of one of those steps ended with another bond broken, and the search for this step didn't start from that form, whatever its energy.", "molecules": ["HBr, hydrogen bromide"], "series": [{"series": "A molecule parts over two of the surface's atoms (the etchant: HBr; the proton's relay: none; the earlier steps: 3 × HBr on one cation; the atoms to which its halves are drawn: a cation and O)", "what_changes": "the surface and its site", "here": "bare amorphous HfO₂; Hf and O"}, {"series": "A molecule parts over two of the surface's atoms (the etchant: HBr; the proton's relay: none; the surface: bare amorphous HfO₂; the atoms to which its halves are drawn: Hf and O; the earlier steps' gas: HBr)", "what_changes": "the number of earlier steps on that atom", "here": "3"}, {"series": "A molecule parts over two of the surface's atoms (the etchant: HX; the proton's relay: none; the surface: bare amorphous HfO₂; the earlier steps: 3 × HX on one Hf; the atoms to which its halves are drawn: Hf and O)", "what_changes": "the halogen X", "here": "Br"}], "method": {"slab": "The slab was cut from a glass that the learned potential PET-MAD-S 1.6 quenched from the melt, and that r²SCAN+rVV10 relaxed to zero stress. Its lower part is held, and carries three split water molecules. That potential placed the water, and annealed the slab, and r²SCAN+rVV10 then chose among several forms. For this record DFT relaxed all but the 49 held atoms of the slab's 99 (Hf₂₈H₉O₅₉Br₃), in a periodic cell of 11.05 by 10.82 Å at 92° (1.19 nm²) that is 30 Å high.", "dft": "Plane-wave PAW DFT, with a cutoff of 540 eV (around which the plane waves fade out), the Γ point alone, Gaussian smearing of 0.01 eV and a dipole correction. Each gas is one molecule in a box, at the same cutoff. Structures were converged on r²SCAN+rVV10's own forces, to 0.03 eV/Å unless a doubt says otherwise, by our optimiser, in which a learned potential only chooses the next point. Each energy is then a single point with a search for lower electronic states, magnetic ones included. The values in HSE06-D3(BJ), rev-vdW-DF2, RPBE and ωB97M-V are such single points on r²SCAN+rVV10's structures, and not those methods' own minima or saddles. RPBE has no dispersion term, so can put a state that dispersion binds, as it does a large adsorbed molecule, far too high.", "search": "Paths were searched with the potential PET-MAD (PET-MAD-S 1.6, learned from r²SCAN without spin), with D3(BJ) added. From 2 choices of reacting atoms it relaxed 141 poses with the bonds half made, tried to climb from 25 of them to saddles, and drove the bonds from 10 other starts, and found 10 paths, repeats included. 3 of the lowest paths were then tried in DFT. The record gives one that runs downhill from the gas if there is one, and otherwise the lowest, preferring those without side reactions. Each saddle has a negative curvature in DFT, and was followed down on both sides. A lower path, or another reaction altogether, may exist. Any barrier between the gas and the path's start wasn't searched for in DFT. Beside those counts, a second search from 34 new starts, with another learned potential, offered DFT no further path.", "zero_point_terms": "They are harmonic, from the vibrations of 11 atoms at and around the reacting bonds, with all the others held.", "warnings": "The optimiser's points go through the program's interface for dynamics, which can warn of a trajectory's energy whenever the search jumps to an unrelated structure. A real change of electronic state at a given structure shows against its single point, and is then listed as a doubt."}, "known_errors": ["This sort of step hasn't been checked against measurements. Where 17 saddles from the same search were set against experiments, mostly for small molecules on silicon and metals, r²SCAN+rVV10's energy from the gas was off by 0.38 eV on average (70% of their mean size), and too low in 16.", "In a random 44 steps with a whole barrier, a harder search from another seed moved that by a mean 0.04 eV (3%), and lowered no highest saddle by over 0.05 eV, but in two it found only a barrier 0.3 or 0.5 eV (5 or 48%) higher. Of eight with a partial or stray path, it lowered one by 1.05 eV (75% of those barriers' mean). Of 11 with no barrier, it gave a saddle in one. ", "Energies are electronic ones, extrapolated to no smearing, with no zero-point, thermal or entropy terms and no spin–orbit coupling. They hold for this slab and coverage, and the slab's size wasn't varied for this case.", "A surface that earlier steps prepared may not be in its lowest form. "], "doubts": ["This is one patch of 1.2 nm² of one glass, whose sites differ from each other and from other patches'.", "Some of these results are doubtful; see the notes after them."], "reacting_bonds": {"mechanism_searched": "The molecule's Br goes to Hf. Its H is drawn towards O, but may end elsewhere.", "site_and_mechanism": "over two bonded atoms", "bonds_to_form": ["Hf84–Br100"], "bonds_to_break": ["Br100–H101"], "pairs_that_the_search_drew_together": ["O68–H101"], "bonds_free_to_break_or_stay": ["Hf84–O68"]}, "outcome": "One saddle was found on the path. The reacting atom loses a halogen on the way, so the path doesn't end in the named product.", "values": [{"quantity": "barrier, for a later part of the step, on a path to another product", "definition": "The energy of the saddle less that of the path's start.", "eV": {"r²SCAN+rVV10": 0.0, "HSE06-D3(BJ)": 0.01, "rev-vdW-DF2": 0.01, "RPBE": 0.0, "ωB97M-V": 0.0}, "agreement": "The slab's 4 methods with dispersion span 0.01 eV.", "zero_point_term_to_add_eV": {"r²SCAN+rVV10": -0.01}}, {"quantity": "saddle's energy from the gas, for a later part of the step, on a path to another product", "definition": "The energy of the saddle less that of the reactants apart. It's negative where the saddle lies below the gas's level.", "eV": {"r²SCAN+rVV10": -0.67, "HSE06-D3(BJ)": -0.72, "rev-vdW-DF2": -0.68, "RPBE": -0.97, "ωB97M-V": -0.68}, "agreement": "The slab's 4 methods with dispersion agree on the sign, and span 0.05 eV, or 7% of r²SCAN+rVV10's value. RPBE, without dispersion, has the same sign as r²SCAN+rVV10.", "zero_point_term_to_add_eV": {"r²SCAN+rVV10": 0.11}}, {"quantity": "reverse barrier, for a part of the step, with further reactions", "definition": "The energy of the saddle less that of the path's end. It isn't that of the equation as written, since other bonds have changed too (in the path's end, Hf84–Br94 parted).", "eV": {"r²SCAN+rVV10": 0.8, "HSE06-D3(BJ)": 0.82, "rev-vdW-DF2": 0.71, "RPBE": 0.24, "ωB97M-V": 0.82}, "agreement": "The slab's 4 methods with dispersion span 0.11 eV, or 14% of r²SCAN+rVV10's value.", "zero_point_term_to_add_eV": {"r²SCAN+rVV10": -0.02}}, {"quantity": "largest rise, for a part of the step, on a path to another product", "definition": "Each method's own largest rise from one state to a later one, between the reactants and the products, among the states that it calculated. In r²SCAN+rVV10 it's from the path's start to the saddle.", "eV": {"r²SCAN+rVV10": 0.0, "HSE06-D3(BJ)": 0.01, "rev-vdW-DF2": 0.01, "RPBE": 0.12, "ωB97M-V": 0.0}, "agreement": "The slab's 4 methods with dispersion span 0.01 eV.", "zero_point_term_to_add_eV": {"r²SCAN+rVV10": -0.01}}, {"quantity": "adsorption energy", "definition": "The energy of the adsorbed complex less that of the reactants apart. It's negative where the gas binds, before it reacts. Only places near the reacting sites were searched.", "eV": {"HSE06-D3(BJ)": -0.35, "rev-vdW-DF2": -0.24, "RPBE": 0.12, "ωB97M-V": -0.29}, "zero_point_term_to_add_eV": {"r²SCAN+rVV10": 0.03}}, {"quantity": "reaction energy, with further reactions", "definition": "The energy of the path's end less that of the reactants apart. It's negative where the step releases energy. The product is the minimum in which this path ends, and may not be the lowest. It isn't that of the equation as written, since other bonds have changed too (in the path's end, Hf84–Br94 parted).", "eV": {"r²SCAN+rVV10": -1.48, "HSE06-D3(BJ)": -1.54, "rev-vdW-DF2": -1.39, "RPBE": -1.2, "ωB97M-V": -1.5}, "agreement": "The slab's 4 methods with dispersion agree on the sign, and span 0.15 eV, or 10% of r²SCAN+rVV10's value. RPBE, without dispersion, has the same sign as r²SCAN+rVV10.", "zero_point_term_to_add_eV": {"r²SCAN+rVV10": 0.13}}], "notes": ["No rate is given, since the barrier or the vibrations that were calculated don't support one."], "states": {"about": "All of these are r²SCAN+rVV10's, unless a key names another method. An atom's number is its place in the cell, and a bonded neighbour is any atom within about 1.3 times the sum of the covalent radii, which at a saddle can be a mere contact. Energies count from the surface before the step, with any arriving gas far away. An imaginary wavenumber is from DFT's curvature along a direction that the optimiser's model gave, so its size is a lower limit. Stiff vibrations are the harmonic ones above 1300 cm⁻¹, of the atoms around the reacting bonds alone. A slab's gap and edges are those of the whole thin slab at its k-points, surface states and underside included, so they aren't the material's own. Where a molecule has no bound empty level, its LUMO is a state of its box. The dipole is the whole cell's, and is positive where its positive end is on top.", "in_order": [{"state": "the surface before the step", "is": "a minimum", "lengths_Å": {"Hf84–O68": 2.07}, "stiff_vibrations_per_cm": [3728], "bonded_neighbours_Å": {"O68": "Hf84 2.07, Hf64 2.11, Hf48 2.25", "Hf84": "O81 1.92, O68 2.07, O83 2.34, Br98 2.69, Br94 2.71, Br96 2.73"}, "bader_charges_e": {"O68": -1.34, "Hf84": 2.52}, "gap_eV": {"r²SCAN+rVV10": 3.38, "HSE06-D3(BJ)": 4.26}, "band_edges_from_the_vacuum_eV": {"r²SCAN+rVV10": {"highest_filled": -6.67, "lowest_empty": -3.29}, "HSE06-D3(BJ)": {"highest_filled": -7.17, "lowest_empty": -2.9}}, "dipole_e_Å": -0.77}, {"state": "the arriving gas", "is": "a molecule of HBr", "lengths_Å": {"Br100–H101": 1.42}, "stiff_vibrations_per_cm": [2637], "bonded_neighbours_Å": {"Br100": "H101 1.42", "H101": "Br100 1.42"}, "bader_charges_e": {"Br100": -0.13, "H101": 0.13}, "homo_lumo_gap_eV": {"r²SCAN+rVV10": 6.8, "HSE06-D3(BJ)": 7.31}}, {"state": "the adsorbed complex", "is": "a minimum off the path, the lowest that was found with the gas whole, which may lie at another site", "lengths_Å": {"Br100–H101": 1.44, "Br100–Hf55": 3.42, "H101–Br98": 2.33}, "stiff_vibrations_per_cm": [2318, 3725], "bonded_neighbours_Å": {"Hf55": "O70 1.95, O72 1.97, O81 2.07, O51 2.13, O66 2.22, O44 2.43", "Br98": "Hf84 2.80", "Br100": "H101 1.44", "H101": "Br100 1.44"}, "bader_charges_e": {"Hf55": 2.67, "Br98": -0.65, "Br100": -0.21, "H101": 0.18, "sum over the atoms from the gas": -0.02}, "gap_eV": {"r²SCAN+rVV10": 3.54, "HSE06-D3(BJ)": 4.42}, "dipole_e_Å": -0.77}, {"state": "the path's start", "is": "a minimum", "energy_eV": -0.68, "lengths_Å": {"Hf84–Br100": 3.96, "Br100–H101": 2.77, "O68–H101": 0.96, "Hf84–O68": 1.92}, "stiff_vibrations_per_cm": [3684, 3772], "bonded_neighbours_Å": {"O68": "H101 0.96, Hf84 1.92", "Hf84": "O68 1.92, O81 1.95, Br98 2.45, Br96 2.50", "Br100": "Hf48 2.67, Hf64 2.81", "H101": "O68 0.96"}, "bader_charges_e": {"O68": -1.26, "Hf84": 2.46, "Br100": -0.67, "H101": 0.63, "sum over the atoms from the gas": -0.04}, "gap_eV": {"r²SCAN+rVV10": 3.58, "HSE06-D3(BJ)": 4.48}, "dipole_e_Å": -0.49, "other_bonds_since_the_reactants": "Hf48–Br100, Hf64–Br100 and Hf79–O81 formed, and Hf48–O68, Hf64–O68, O83–Hf84 and Hf84–Br94 parted"}, {"state": "the saddle", "is": "a saddle", "energy_eV": -0.67, "lengths_Å": {"Hf84–Br100": 3.99, "Br100–H101": 2.78, "O68–H101": 0.96, "Hf84–O68": 1.91}, "angles_deg": {"H101–Br100–Hf84": 42, "O68–Hf84–Br100": 49}, "imaginary_wavenumber_per_cm": 26, "stiff_vibrations_per_cm": [3737, 3790], "bonded_neighbours_Å": {"O68": "H101 0.96, Hf84 1.91", "Hf84": "O68 1.91, O81 1.96, Br98 2.46, Br96 2.50", "Br100": "Hf48 2.66, Hf64 2.81", "H101": "O68 0.96"}, "bader_charges_e": {"O68": -1.25, "Hf84": 2.46, "Br100": -0.66, "H101": 0.62, "sum over the atoms from the gas": -0.04}, "gap_eV": {"r²SCAN+rVV10": 3.59, "HSE06-D3(BJ)": 4.49}, "dipole_e_Å": -0.52, "other_bonds_since_the_reactants": "Hf48–Br100, Hf64–Br100 and Hf79–O81 formed, and Hf48–O68, Hf64–O68, O83–Hf84 and Hf84–Br94 parted"}, {"state": "the path's end", "is": "a minimum", "energy_eV": -1.48, "lengths_Å": {"Hf84–Br100": 3.05, "Br100–H101": 3.63, "O68–H101": 0.98, "Hf84–O68": 1.98}, "stiff_vibrations_per_cm": [3550, 3561], "bonded_neighbours_Å": {"O68": "H101 0.98, Hf84 1.98", "Hf84": "O68 1.98, O81 2.09, O70 2.13, Br98 2.46, Br96 2.63, Br100 3.05", "Br100": "Hf48 2.65, Hf64 2.82, Hf84 3.05", "H101": "O68 0.98"}, "bader_charges_e": {"O68": -1.28, "Hf84": 2.53, "Br100": -0.67, "H101": 0.6, "sum over the atoms from the gas": -0.06}, "gap_eV": {"r²SCAN+rVV10": 3.85, "HSE06-D3(BJ)": 4.76}, "dipole_e_Å": -0.89, "other_bonds_since_the_reactants": "Hf48–Br100, Hf64–Br100, O70–Hf84 and Hf79–O81 formed, and Hf48–O68, Hf64–O68, O83–Hf84 and Hf84–Br94 parted"}]}, "structures": {"about": "Positions in Å of the reacting groups and the atoms that hold them, with the vacuum along +z. The minima and saddles are r²SCAN+rVV10's. The slab is periodic in its plane, so two bonded atoms may be printed a cell apart.", "the path's start": "Hf48 3.39 7.98 12.18; Hf64 2.23 10.30 14.82; O68 2.86 7.56 17.80; O70 5.98 5.58 16.18; O81 3.08 4.63 16.42; Hf84 3.09 5.68 18.07; Br96 0.97 5.06 19.25; Br98 4.97 5.19 19.57; Br100 3.67 7.89 14.83; H101 3.43 8.30 17.56", "the saddle": "Hf48 3.39 7.98 12.18; Hf64 2.23 10.31 14.82; O68 3.12 7.54 17.84; O70 5.97 5.58 16.19; O81 3.10 4.61 16.43; Hf84 3.19 5.65 18.09; Br96 0.99 5.22 19.22; Br98 4.99 5.05 19.65; Br100 3.65 7.88 14.83; H101 3.78 8.19 17.59", "the path's end": "Hf48 3.39 7.98 12.18; Hf64 2.20 10.32 14.87; O68 4.42 8.18 17.66; O70 5.73 5.72 16.23; O81 3.26 4.71 16.22; Hf84 4.03 6.25 17.40; Br96 1.57 6.78 18.18; Br98 4.78 5.14 19.46; Br100 3.49 7.81 14.82; H101 5.35 8.40 17.89"}, "notes_on_the_results": {"doubts": ["At the path's start Br100–H101 parted already. No saddle was located for that, and one may lie higher.", "By the path's end, Hf84–Br94 parted too. The search didn't ask for that, and the energies include it.", "On this path Hf84 moves by 1.9 Å and parts from O83 and Br94, so the values include pulling it from its site. The molecule may split more easily in another way.", "By the path's start O68, O81, Hf84, Br94, Br96 and Br98 have already moved by over 1 Å, with Hf79–O81 formed, and Hf48–O68, Hf64–O68, O83–Hf84 and Hf84–Br94 parted. No saddle was located for that, and one may lie higher.", "At the saddle none of the step's own bonds is clearly forming or breaking: each is either well beyond a bond's length or little changed by the unstable mode, in which H101 moves most. So it's either a very loose saddle or that of another motion on the way, such as a group's turning. Values that rest on it are this path's, and a better path may lie lower."]}, "run_times": ["search for the lowest product with the learned potential PET-MAD and D3(BJ), 6 runs (95 to 101 atoms): 274 to 505 s each on 16 vCPUs (AMD EPYC, Intel Xeon).", "r²SCAN+rVV10 relaxation, with the learned potential PET-MAD choosing the steps, 16 runs (93 to 101 atoms): 45 to 365 s each on 16 vCPUs (AMD EPYC, AMD EPYC 9755, Intel Xeon).", "r²SCAN+rVV10 single point, with a search for lower electronic states, 19 runs (93 to 101 atoms): 88 to 835 s each on 16 vCPUs (AMD EPYC, AMD EPYC 9755, Intel Xeon).", "r²SCAN+rVV10 relaxation of a molecule in the DFT code, with the learned potential PET-MAD choosing the steps (2 atoms): 13 s on 8 vCPUs (AMD EPYC).", "r²SCAN+rVV10 single point of a molecule in the DFT code, with a search for lower electronic states (2 atoms): 16 s on 8 vCPUs (AMD EPYC).", "relaxations with the learned potential PET-MAD and D3(BJ) (99 atoms): 176 s on 8 vCPUs (Intel Xeon).", "search for the step's paths with the learned potential PET-MAD and D3(BJ) (101 atoms): 6,954 s on 16 vCPUs (AMD EPYC).", "starts for a second search with the learned potential PET-MAD and D3(BJ) (101 atoms): 174 s on 8 vCPUs (Intel Xeon).", "searches for saddles and their ends with a learned potential, and not DFT (101 atoms): 323 s on one shared H100.", "r²SCAN+rVV10 search for saddles and their ends in the DFT code, with the learned potential PET-MAD choosing the steps, 3 runs (101 atoms): 766 to 1,302 s each on 16 vCPUs (AMD EPYC, Intel Xeon).", "rev-vdW-DF2 single point of a molecule in the DFT code, with a search for lower electronic states (2 atoms): 11 s on 8 vCPUs (AMD EPYC).", "RPBE single point of a molecule in the DFT code, with a search for lower electronic states (2 atoms): 6 s on 8 vCPUs (AMD EPYC).", "HSE06-D3(BJ) single point of a molecule in the DFT code, with a search for lower electronic states (2 atoms): 13 s on 8 vCPUs (AMD EPYC).", "ωB97M-V single point of a molecule in the DFT code, with a search for lower electronic states (2 atoms): 33 s on 8 vCPUs (AMD EPYC).", "rev-vdW-DF2 single point, with a search for lower electronic states, 2 runs (99 to 101 atoms): 57 to 84 s each on 16 vCPUs (AMD EPYC, Intel Xeon).", "RPBE single point, with a search for lower electronic states, 2 runs (99 to 101 atoms): 56 to 88 s each on 16 vCPUs (Intel Xeon).", "HSE06-D3(BJ) single point, with a search for lower electronic states, 2 runs (99 to 101 atoms): 502 to 721 s each on 16 vCPUs (AMD EPYC, Intel Xeon).", "ωB97M-V single point, with a search for lower electronic states, 2 runs (99 to 101 atoms): 1,529 to 2,626 s each on 16 vCPUs (AMD EPYC, Intel Xeon).", "rev-vdW-DF2 single points on 3 structures in the DFT code, with a search for lower electronic states (101 atoms): 240 s on 16 vCPUs (Intel Xeon).", "RPBE single points on 3 structures in the DFT code, with a search for lower electronic states (101 atoms): 110 s on 16 vCPUs (AMD EPYC).", "HSE06-D3(BJ) single points on 3 structures in the DFT code, with a search for lower electronic states (101 atoms): 2,601 s on 16 vCPUs (Intel Xeon).", "ωB97M-V single points on 3 structures in the DFT code, with a search for lower electronic states (101 atoms): 5,252 s on 16 vCPUs (AMD EPYC).", "r²SCAN+rVV10 force constants by finite differences in the DFT code, 5 runs (99 to 101 atoms): 455 to 1,367 s each on 16 vCPUs (AMD EPYC, Intel Xeon).", "r²SCAN+rVV10 force constants by finite differences in the DFT code (2 atoms): 20 s on 8 vCPUs (AMD EPYC)."]}